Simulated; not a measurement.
{"formula": "C11H18N2O3S2", "space_group": "P-1", "property": "Bader charges", "method": {"name": "r²SCAN+rVV10, with Bader's analysis of the density", "program": "our DFT code", "known_error": "In our tests on over 100 crystals, our DFT code's and VASP's mean charges of an element differed by 0.01 e in the median, and by about 0.3 e at most, in perchlorates, where our DFT code's match a calculation with all the electrons."}, "notes": ["Sites are numbered by element in the order of the structure's list, and are given only where an element's atoms differ by 0.05 e or more.", "A Bader charge is not an oxidation state: in a salt it's usually smaller, and in an alloy it also counts how the atoms share the space.", "Our own script averages the atoms' charges, and gives any maximum of the density on a bond between two like atoms of a non-metal or metalloid to those atoms.", "The remaining notes are on the crystal's structure and ground state.", "In a crystal of molecules, the gap in r²SCAN+rVV10 was typically 35 to 45% narrower than by G₀W₀ in our tests."], "values": {"mean_charges_e": {"C": 0.43, "H": 0.08, "O": -1.21, "N": -1.29, "S": 0.07}, "charges_of_unlike_sites_e": {"C1": 1.51, "C2": -0.1, "C3": 0.02, "C4": 1.66, "C5": 0.4, "C6": 0.39, "C7": 0.01, "C8": 0.12, "C9": 0.03, "C10": 0.31, "C11": 0.32, "H1": 0.12, "H2": 0.06, "H3": 0.5, "H4": 0.01, "H5": 0.08, "H6": 0.07, "H7": 0.04, "H8": 0.08, "H9": 0.06, "H10": 0.05, "H11": 0.06, "H12": 0.07, "H13": 0.01, "H14": -0.01, "H15": 0.05, "H16": 0.06, "H17": 0.05, "H18": 0.03, "O1": -1.23, "O2": -1.25, "O3": -1.15, "N1": -1.32, "N2": -1.26, "S1": 0.03, "S2": 0.11}, "mean_basin_volumes_Å3": {"C": 7.8, "H": 6.2, "O": 16.4, "N": 12.1, "S": 27.1}}, "structure": {"cell": {"a": 7.904, "b": 8.159, "c": 11.186, "alpha": 88.56, "beta": 71.46, "gamma": 73.28}, "sites": [["C", "2i", 0.0485, 0.395, 0.3224], ["C", "2i", 0.0672, 0.3271, 0.1926], ["C", "2i", 0.1018, 0.579, 0.8479], ["C", "2i", 0.1539, 0.8968, 0.5974], ["C", "2i", 0.2253, 0.1574, 0.5748], ["C", "2i", 0.237, 0.7023, 0.5738], ["C", "2i", 0.2662, 0.6516, 0.7958], ["C", "2i", 0.3331, 0.1918, 0.9601], ["C", "2i", 0.3622, 0.623, 0.6535], ["C", "2i", 0.3644, 0.7445, 0.1283], ["C", "2i", 0.4548, 0.9412, 0.2438], ["H", "2i", 0.08, 0.19, 0.1921], ["H", "2i", 0.058, 0.5964, 0.9505], ["H", "2i", 0.1095, 0.5625, 0.4937], ["H", "2i", 0.1421, 0.4409, 0.8226], ["H", "2i", 0.1418, 0.1992, 0.5127], ["H", "2i", 0.1421, 0.2059, 0.672], ["H", "2i", 0.2194, 0.789, 0.8248], ["H", "2i", 0.2254, 0.8352, 0.1667], ["H", "2i", 0.3259, 0.6826, 0.4747], ["H", "2i", 0.3515, 0.1968, 0.5434], ["H", "2i", 0.3835, 0.7039, 0.0318], ["H", "2i", 0.3268, 0.9274, 0.311], ["H", "2i", 0.3706, 0.593, 0.8413], ["H", "2i", 0.4151, 0.4852, 0.6258], ["H", "2i", 0.3732, 0.6334, 0.1853], ["H", "2i", 0.4337, 0.0751, 0.2208], ["H", "2i", 0.4317, 0.0931, 0.7164], ["H", "2i", 0.4825, 0.673, 0.6273], ["O", "2i", 0.0105, 0.0262, 0.3653], ["O", "2i", 0.1594, 0.4668, 0.3383], ["O", "2i", 0.2897, 0.972, 0.5665], ["N", "2i", 0.0974, 0.6175, 0.579], ["N", "2i", 0.4979, 0.1702, 0.8691], ["S", "2i", 0.1829, 0.0867, 0.9534], ["S", "2i", 0.2888, 0.3442, 0.0856]], "relaxed_in": "r²SCAN+rVV10", "starting_structure": "a measured one from the Crystallography Open Database"}, "ground_state": {"method": "r²SCAN+rVV10", "program": "our DFT code", "energy_above_hull_meV_per_atom": 167, "magnetic_order": "none"}, "notes_on_the_results": {"notes": ["The remaining notes are on the crystal's structure and ground state.", "Its volume ends 5% smaller than in the measured structure from which it began. The calculation leaves out thermal and zero-point expansion."]}, "run_times": {"this_property": ["Our DFT code, r²SCAN+rVV10 single point with Bader charges (72 atoms, 75 k-points): 42 s on 16 vCPUs (AMD EPYC)."]}}